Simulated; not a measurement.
{"formula": "Ag5Br5Cl2", "space_group": "P-1", "property": "plasma frequency and Fermi velocity", "method": {"name": "r²SCAN+rVV10", "program": "The DFT code and BoltzTraP2 26.3.1", "known_error": "In our tests on 28 metals, its plasma frequencies missed the measured ones by 13% in the median and were mostly too high, most of all in the magnets Fe and FeSn, at 1.7 and 2.6 times the measured."}, "notes": ["BoltzTraP2 interpolated the bands from 1082 irreducible k-points. The sums over the Fermi surface are at 300 K, without spin–orbit coupling. The plasma frequency is Drude's, unscreened. All electrons are taken to have one mean free path λ, which isn't calculated. Correlations that make electrons heavier are left out.", "These are the figures of the magnetic order that is given, and can change much with that order.", "The remaining notes are on the crystal's structure and ground state.", "Without a U, r²SCAN+rVV10 can turn an insulating oxide or halide with moments into a metal.", "r²SCAN+rVV10 can give a metal moments that are too large, or that the real one lacks, and can choose the wrong order."], "caution": "Some of these results are doubtful; see the notes after them.", "structure": {"cell": {"a": 3.827, "b": 6.75, "c": 12.22, "alpha": 78.82, "beta": 88.1, "gamma": 71.23}, "sites": [["Ag", "1a", 0, 0, 0], ["Ag", "2i", 0.0321, 0.4003, 0.254], ["Ag", "2i", 0.3619, 0.7983, 0.4138], ["Br", "1g", 0, 0.5, 0.5], ["Br", "2i", 0.2898, 0.898, 0.6453], ["Br", "2i", 0.3441, 0.2309, 0.065], ["Cl", "2i", 0.6235, 0.3272, 0.7825]], "relaxed_in": "r²SCAN+rVV10", "starting_structure": "a calculated one from the Alexandria database"}, "values": {"plasma_frequency_eV": 1.64, "rms_fermi_velocity_1e5_m_per_s": 2.63, "resistivity_times_mean_free_path_1e-16_ohm_m2": 54.8, "lowest_plasma_frequency_eV": 0.36, "highest_plasma_frequency_eV": 2.75, "resistivity_times_mean_free_path_along_best_axis_1e-16_ohm_m2": 20.3, "resistivity_times_mean_free_path_along_worst_axis_1e-16_ohm_m2": 770, "spin_polarisation_of_current_percent": -5}, "ground_state": {"method": "r²SCAN+rVV10", "program": "dft", "energy_above_hull_meV_per_atom": 25, "magnetic_order": "ferromagnetic", "kind_of_order_is_decided_in_this_method": false}, "notes_on_the_results": {"notes": ["The plasma frequency is 2.75 eV along a, 0.59 at 4° from the normal to the ac plane and 0.36 at 4° from c, with a root mean square of 1.64.", "The resistivity times λ is 20.3 × 10⁻¹⁶ Ω m² along a, 238 at 9° from the normal to the ac plane and 770 at 3° from the normal to the ab plane, with a harmonic mean of 54.8.", "The mean plasma frequency is 1.13 eV for the majority spin and 1.18 eV for the minority spin, which add in squares. In these sums the two spins have 0.18 and 0.18 states per eV and atom, with root-mean-square velocities of 2.55 and 2.72 × 10⁵ m/s. With one relaxation time, the current's spin polarisation is 5%, in favour of the minority spin.", "Its free electrons move almost only along one direction. Such a metal often opens a gap by a Peierls distortion, which needs a larger cell or less symmetry than the relaxation allows.", "The remaining notes are on the crystal's structure and ground state.", "The crystal's relaxation moved far from the starting structure.", "The magnetic order is undecided, since the lowest states are too close to rank with confidence."]}, "run_times": {"this_property": ["r²SCAN+rVV10 single point with band energies, 7 runs (12 atoms, 384 k-points, spin-polarised): from 33 s (bands at 148 k-points) to 3.7 min (bands at 426 k-points) on 16 vCPUs, summing to 9.1 min.", "BoltzTraP2, band interpolation and Boltzmann transport, 3 runs (12 atoms): from 4 s (11 bands, 148 irreducible k-points) to 7 s (10 bands, 1,082 irreducible k-points) on 4 vCPUs (AMD EPYC), summing to 15 s.", "Together these used 2.5 vCPU-hours."]}}